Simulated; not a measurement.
{"title": "Ligand's removal by adsorbed hydrogen, on bare Ru(0001): first HNMe₂ dissociates at a bond to H; and in this step the two parts join again and leave", "sort": "ligand's removal by adsorbed hydrogen", "process": "Steps of this sort occur in the reducing step of a metal's deposition. These molecules and this surface are one of many combinations that were calculated for comparison, and need not be a working process.", "equation": "NMe₂* + H* → HNMe₂", "notation": "A star marks what is bound to the surface.", "surface": "bare Ru(0001), carrying the product of HNMe₂ → NMe₂* + H*", "molecules": ["HNMe₂, dimethylamine"], "series": [{"series": "on several surfaces: first HNMe₂ dissociates at a bond to H; and in this step the two parts join again and leave", "what_changes": "the surface", "here": "bare Ru(0001)"}, {"series": "on bare Ru(0001): first HL dissociates at a bond to H; and in this step the two parts join again and leave", "what_changes": "the ligand L", "here": "NMe₂"}], "method": {"slab": "The slab was cut from the bulk crystal, with 4 atomic layers. The lowest 2 are held at the bulk's places. The cell has r²SCAN+rVV10's own lattice constants. For this record DFT relaxed all but the 32 held atoms of the slab's 74 (Ru₆₄C₂H₇N), in a periodic cell of 10.79 by 10.79 Å at 120° (1.01 nm²) that is 22.5 Å high.", "dft": "Plane-wave PAW DFT in our DFT code, with a cutoff of 510 eV (around which the plane waves fade out), a 3×3 mesh of k-points shifted from Γ by 0.5 and 0.5 of a step, Gaussian smearing of 0.2 eV and a dipole correction. Each gas is one molecule in a box, at the same cutoff. Structures were converged on r²SCAN+rVV10's own forces, to 0.03 eV/Å unless a doubt says otherwise, by our optimiser, in which a learned potential only chooses the next point. Each energy is then a single point with a search for lower electronic states, magnetic ones included. The values in rev-vdW-DF2 and RPBE are such single points on r²SCAN+rVV10's structures, and not those methods' own minima or saddles. RPBE has no dispersion term, so can put a state that dispersion binds, as it does a large adsorbed molecule, far too high.", "search": "Paths were searched with the potential PET-MAD (PET-MAD-S 1.6, learned from r²SCAN without spin), with D3(BJ) added. From 1 choice of reacting atoms it relaxed 190 poses with the bonds half made, tried to climb from 2 of them to saddles, and drove the bonds from 20 other starts, and found 22 paths, repeats included. A second learned potential made 116 further searches for saddles. 2 of the lowest paths were then tried in DFT. The record gives one that runs downhill from the gas if there is one, and otherwise the lowest, preferring those without side reactions. Each saddle has a negative curvature in DFT, and was followed down on both sides. A lower path, or another reaction altogether, may exist.", "zero_point_terms": "They are harmonic, from the vibrations of 14 atoms at and around the reacting bonds, with all the others held. Each is for r²SCAN+rVV10's own states, and needn't suit a method whose value is between others.", "warnings": "The optimiser's points go through the program's interface for dynamics, which can warn of a trajectory's energy whenever the search jumps to an unrelated structure. A real change of electronic state at a given structure shows against its single point, and is then listed as a doubt."}, "known_errors": ["Too few measurements were found to check this sort of step. Against the barrier to H₂'s desorption from Cu(111), derived from experiments, r²SCAN+rVV10 was 0.10 eV too high (11% of its size). On the same structures the error was 0.01 eV (1%) in rev-vdW-DF2, 0.01 eV (1%) in RPBE.", "In 97 random steps of this kind, searched with one potential, a second search with twice the tries found a path more than 0.1 eV lower, or one with no barrier, in 16, where barriers averaged 0.9 eV. Three slower ones hadn't ended, and neither search can find a mechanism that wasn't among its routes.", "On our structures, mostly of non-metals, VASP's single points repeated 133 of r²SCAN+rVV10's barriers to 0.008 eV on average (1% of their mean size), and 159 reaction energies to 0.012 eV (1%). A finer k-mesh moved such values by under 0.01 eV on average (under 1%), and by 0.17 eV at most.", "Energies are electronic ones, extrapolated to no smearing, with no zero-point, thermal or entropy terms and no spin–orbit coupling. They hold for this slab and coverage, and the slab's size wasn't varied for this case."], "reacting_bonds": {"site_and_mechanism": "from neighbouring sites", "bonds_to_form": ["H71–N66"], "bonds_free_to_break_or_stay": ["H71–Ru51", "H71–Ru52", "H71–Ru56", "N66–Ru56", "N66–Ru57"]}, "outcome": "One saddle was found on the path. The path's largest rise is from the surface before the step to the products apart.", "values": [{"quantity": "barrier", "definition": "The energy of the saddle less that of the surface before the step.", "eV": {"r²SCAN+rVV10": 1.5, "rev-vdW-DF2": 1.35, "RPBE": 1.17}, "agreement": "The slab's 2 methods with dispersion span 0.15 eV, or 10% of r²SCAN+rVV10's value.", "zero_point_term_to_add_eV": {"r²SCAN+rVV10": -0.09}}, {"quantity": "reverse barrier", "definition": "The energy of the saddle less that of the path's end.", "eV": {"r²SCAN+rVV10": 1.21, "rev-vdW-DF2": 1.12, "RPBE": 1.22}, "agreement": "The slab's 2 methods with dispersion span 0.09 eV, or 7% of r²SCAN+rVV10's value.", "zero_point_term_to_add_eV": {"r²SCAN+rVV10": -0.3}}, {"quantity": "largest rise", "definition": "Each method's own largest rise from one state to a later one, between the reactants and the products, among the states that it calculated. In r²SCAN+rVV10 it's from the surface before the step to the products apart.", "eV": {"r²SCAN+rVV10": 1.89, "rev-vdW-DF2": 1.62, "RPBE": 1.17}, "agreement": "The slab's 2 methods with dispersion span 0.27 eV, or 14% of r²SCAN+rVV10's value.", "zero_point_term_to_add_eV": {"r²SCAN+rVV10": 0.15}}, {"quantity": "reaction energy", "definition": "The energy of the products apart less that of the surface before the step. It's negative where the step releases energy. The surface after was relaxed from this path's end, and may not be in its lowest form.", "eV": {"r²SCAN+rVV10": 1.89, "rev-vdW-DF2": 1.62, "RPBE": 0.36}, "agreement": "The slab's 2 methods with dispersion agree on the sign, and span 0.27 eV, or 14% of r²SCAN+rVV10's value. RPBE, without dispersion, has the same sign as r²SCAN+rVV10.", "zero_point_term_to_add_eV": {"r²SCAN+rVV10": 0.15}}, {"quantity": "reaction energy before anything leaves", "definition": "The energy of the path's end less that of the surface before the step.", "eV": {"r²SCAN+rVV10": 0.29, "rev-vdW-DF2": 0.23, "RPBE": -0.05}, "agreement": "The slab's 2 methods with dispersion agree on the sign, and span 0.06 eV, or 21% of r²SCAN+rVV10's value. RPBE, without dispersion, has the opposite sign to r²SCAN+rVV10.", "zero_point_term_to_add_eV": {"r²SCAN+rVV10": 0.21}}, {"quantity": "desorption energy of what leaves", "definition": "The energy of the products apart less that of the path's end. It includes the surface's relaxation afterwards, and no barrier to it was searched for.", "eV": {"r²SCAN+rVV10": 1.59, "rev-vdW-DF2": 1.4, "RPBE": 0.41}, "agreement": "The slab's 2 methods with dispersion agree on the sign, and span 0.19 eV, or 12% of r²SCAN+rVV10's value. RPBE, without dispersion, has the same sign as r²SCAN+rVV10.", "zero_point_term_to_add_eV": {"r²SCAN+rVV10": -0.07}}], "rate_constants": {"about": "log₁₀ of rates in s⁻¹ over one saddle at one site, by harmonic transition-state theory. Each takes its method's energies, and r²SCAN+rVV10's quantum vibrations of the atoms that the zero-point terms cover, with those under 50 cm⁻¹ raised to that. The spread is that of the methods with dispersion. It isn't the whole error, since tunnelling, other paths, anharmonic motion and the other atoms' entropy are left out. None is given where a barrier is too low for the theory, or from a molecule that the method binds by under 3kT. They haven't been checked against measurements, and aren't rates of growth or etching.", "tables": [{"of": "From the surface before the step over the saddle. The products lie above this saddle, so the whole step can be far slower.", "rates": [{"celsius": 100, "log10_per_second": {"r²SCAN+rVV10": -5.7, "rev-vdW-DF2": -3.6, "RPBE": -1.2}, "spread_in_decades": 2.1}, {"celsius": 200, "log10_per_second": {"r²SCAN+rVV10": -1.5, "rev-vdW-DF2": 0.2, "RPBE": 2.0}, "spread_in_decades": 1.7}, {"celsius": 300, "log10_per_second": {"r²SCAN+rVV10": 1.2, "rev-vdW-DF2": 2.6, "RPBE": 4.1}, "spread_in_decades": 1.4}, {"celsius": 400, "log10_per_second": {"r²SCAN+rVV10": 3.2, "rev-vdW-DF2": 4.3, "RPBE": 5.6}, "spread_in_decades": 1.1}]}, {"of": "Backwards from the path's end over the saddle. The molecule can desorb instead, so this doesn't rank gases by how readily they react.", "rates": [{"celsius": 100, "log10_per_second": {"r²SCAN+rVV10": 0.7, "rev-vdW-DF2": 1.9, "RPBE": 0.6}, "spread_in_decades": 1.2}, {"celsius": 200, "log10_per_second": {"r²SCAN+rVV10": 3.5, "rev-vdW-DF2": 4.4, "RPBE": 3.4}, "spread_in_decades": 0.9}, {"celsius": 300, "log10_per_second": {"r²SCAN+rVV10": 5.3, "rev-vdW-DF2": 6.0, "RPBE": 5.2}, "spread_in_decades": 0.7}, {"celsius": 400, "log10_per_second": {"r²SCAN+rVV10": 6.5, "rev-vdW-DF2": 7.2, "RPBE": 6.5}, "spread_in_decades": 0.7}]}]}, "notes": ["A separate search over sites and conformers found no product of this equation alone that lies more than 0.05 eV below this path's."], "states": {"about": "All of these are r²SCAN+rVV10's, unless a key names another method. An atom's number is its place in the cell, and a bonded neighbour is any atom within about 1.3 times the sum of the covalent radii, which at a saddle can be a mere contact. Energies count from the surface before the step, with any arriving gas far away. An imaginary wavenumber is from DFT's curvature along a direction that the optimiser's model gave, so its size is a lower limit. Where a molecule has no bound empty level, its LUMO is a state of its box. A d band's centre is taken from 10 eV below the Fermi level to 5 eV above. The dipole is the whole cell's, and is positive where its positive end is on top.", "in_order": [{"state": "the surface before the step", "is": "a minimum", "energy_eV": 0.0, "lengths_Å": {"H71–N66": 2.92, "H71–Ru51": 1.9, "H71–Ru52": 1.92, "H71–Ru56": 1.86, "N66–Ru56": 2.13, "N66–Ru57": 2.11}, "bonded_neighbours_Å": {"Ru51": "H71 1.90, 9 Ru at 2.58 to 2.78", "Ru52": "H71 1.92, 9 Ru at 2.57 to 2.77", "Ru56": "H71 1.86, N66 2.13, 9 Ru at 2.60 to 2.78", "Ru57": "N66 2.11, 9 Ru at 2.60 to 2.74", "N66": "C67 1.46, C65 1.46, Ru57 2.11, Ru56 2.13", "H71": "Ru56 1.86, Ru51 1.90, Ru52 1.92"}, "bader_charges_e": {"Ru51": 0.02, "Ru52": 0.02, "Ru56": 0.23, "Ru57": 0.14, "N66": -1.04, "H71": -0.29}, "work_function_eV": 4.29, "d_band_centres_from_the_fermi_level_eV": {"Ru51": -1.72, "Ru52": -1.72, "Ru56": -1.76, "Ru57": -1.69}, "dipole_e_Å": 0.49}, {"state": "the path's start", "is": "a minimum", "energy_eV": 0.0, "lengths_Å": {"H71–N66": 2.92, "H71–Ru51": 1.9, "H71–Ru52": 1.92, "H71–Ru56": 1.86, "N66–Ru56": 2.13, "N66–Ru57": 2.12}}, {"state": "the saddle", "is": "a saddle", "energy_eV": 1.5, "lengths_Å": {"H71–N66": 1.58, "H71–Ru51": 2.03, "H71–Ru52": 2.03, "H71–Ru56": 2.01, "N66–Ru56": 2.05, "N66–Ru57": 3.57}, "angles_deg": {"Ru51–H71–N66": 133, "Ru52–H71–N66": 132, "Ru56–H71–N66": 69, "Ru56–N66–H71": 66, "Ru57–N66–H71": 109}, "imaginary_wavenumber_per_cm": 1170, "bonded_neighbours_Å": {"Ru51": "9 Ru at 2.57 to 2.76", "Ru52": "9 Ru at 2.57 to 2.76", "Ru56": "H71 2.01, N66 2.05, 9 Ru at 2.59 to 2.76", "Ru57": "9 Ru at 2.54 to 2.74", "N66": "C65 1.44, C67 1.44, Ru56 2.05", "H71": "Ru56 2.01"}, "bader_charges_e": {"Ru51": -0.03, "Ru52": -0.03, "Ru56": 0.23, "Ru57": -0.06, "N66": -1.04, "H71": -0.01}, "work_function_eV": 4.41, "dipole_e_Å": 0.43}, {"state": "the path's end", "is": "a minimum", "energy_eV": 0.29, "lengths_Å": {"H71–N66": 1.02, "H71–Ru51": 3.05, "H71–Ru52": 3.05, "H71–Ru56": 2.58, "N66–Ru56": 2.23, "N66–Ru57": 3.62}, "bonded_neighbours_Å": {"Ru51": "9 Ru at 2.55 to 2.73", "Ru52": "9 Ru at 2.55 to 2.73", "Ru56": "N66 2.23, 9 Ru at 2.63 to 2.73", "Ru57": "9 Ru at 2.55 to 2.73", "N66": "H71 1.02, C65 1.47, C67 1.47, Ru56 2.23", "H71": "N66 1.02"}, "bader_charges_e": {"Ru51": -0.1, "Ru52": -0.1, "Ru56": 0.12, "Ru57": -0.07, "N66": -1.04, "H71": 0.38}, "work_function_eV": 4.06, "dipole_e_Å": 0.63}, {"state": "the surface after the step", "is": "a minimum", "bonded_neighbours_Å": {"Ru51": "9 Ru at 2.57 to 2.70", "Ru52": "9 Ru at 2.57 to 2.70", "Ru56": "9 Ru at 2.57 to 2.70", "Ru57": "9 Ru at 2.57 to 2.70"}, "bader_charges_e": {"Ru51": -0.06, "Ru52": -0.06, "Ru56": -0.06, "Ru57": -0.06}, "work_function_eV": 5.15, "dipole_e_Å": 0.02}, {"state": "the leaving gas", "is": "a molecule of C₂H₇N", "lengths_Å": {"H71–N66": 1.01}, "bonded_neighbours_Å": {"N66": "H71 1.01, C67 1.45, C65 1.45", "H71": "N66 1.01"}, "bader_charges_e": {"N66": -1.03, "H71": 0.34}, "homo_lumo_gap_eV": {"r²SCAN+rVV10": 5.14}}]}, "structures": {"about": "Positions in Å of the reacting groups and the atoms that hold them, with the vacuum along +z. The slab is periodic in its plane, so two bonded atoms may be printed a cell apart. The minima and saddles are r²SCAN+rVV10's.", "the path's start": "Ru51 -1.36 5.43 12.32; Ru52 -2.74 7.78 12.32; Ru56 0.03 7.84 12.41; Ru57 1.32 10.09 12.36; C65 -0.32 9.58 14.93; N66 0.70 9.00 14.06; C67 1.72 8.40 14.92; H68 -0.77 8.81 15.57; H69 0.10 10.37 15.56; H70 -1.16 10.04 14.37; H71 -1.33 7.01 13.38; H72 2.57 7.95 14.36; H73 1.30 7.60 15.53; H74 2.18 9.16 15.57", "the saddle": "Ru51 -1.38 5.45 12.32; Ru52 -2.72 7.76 12.32; Ru56 0.03 7.81 12.36; Ru57 1.37 10.15 12.30; C65 -0.62 8.83 15.18; N66 -0.16 7.70 14.40; C67 0.58 6.74 15.18; H68 -1.06 8.50 16.12; H69 0.20 9.53 15.39; H70 -1.39 9.39 14.62; H71 -1.33 7.02 13.60; H72 0.67 5.79 14.62; H73 0.07 6.53 16.13; H74 1.60 7.09 15.39", "the path's end": "Ru51 -1.37 5.43 12.29; Ru52 -2.73 7.79 12.29; Ru56 0.00 7.79 12.38; Ru57 1.37 10.14 12.30; C65 -0.22 9.06 15.26; N66 -0.08 7.75 14.60; C67 0.98 6.96 15.27; H68 -0.39 8.93 16.34; H69 0.68 9.64 15.10; H70 -1.07 9.60 14.83; H71 -0.96 7.24 14.71; H72 1.02 5.96 14.84; H73 0.79 6.89 16.34; H74 1.94 7.45 15.10"}, "run_times": ["search for the lowest product with the learned potential PET-MAD and D3(BJ), 2 runs (74 atoms): 122 to 306 s each on 16 vCPUs (AMD EPYC, Intel Xeon).", "first guesses at the step's saddles with the learned potential PET-MAD and D3(BJ), 2 runs (74 atoms): 270 to 307 s each on 16 vCPUs (AMD EPYC, Intel Xeon).", "relaxations with a learned potential, and not DFT, 2 runs (64 to 74 atoms): 5 to 28 s each on one shared H100.", "checks of the proposed structures with the learned potential PET-MAD and D3(BJ), 3 runs (74 atoms): 12 to 79 s each on 8 vCPUs (AMD EPYC, Intel Xeon).", "r²SCAN+rVV10 relaxation in our DFT code, with the learned potential PET-MAD choosing the steps, 9 runs (64 to 74 atoms): 63 to 385 s each on 16 vCPUs (AMD EPYC, Intel Xeon).", "r²SCAN+rVV10 single point in our DFT code, with a search for lower electronic states, 12 runs (64 to 74 atoms): 371 to 2,425 s each on 16 vCPUs (AMD EPYC, Intel Xeon).", "r²SCAN+rVV10 relaxation of a molecule in our DFT code, with the learned potential PET-MAD choosing the steps, 3 runs (10 atoms): 24 to 54 s each on 8 vCPUs (AMD EPYC, AMD EPYC 9755).", "r²SCAN+rVV10 single point of a molecule in our DFT code, with a search for lower electronic states, 3 runs (10 atoms): 20 to 50 s each on 8 vCPUs (AMD EPYC, AMD EPYC 9755).", "search for the step's paths with the learned potential PET-MAD and D3(BJ) (74 atoms): 1,052 s on 16 vCPUs (AMD EPYC).", "searches for saddles and their ends with a learned potential, and not DFT, 3 runs (74 atoms): 2 to 20 s each on one shared H100.", "turning groups about their bonds, with no energies: 2 s on 4 vCPUs (AMD EPYC).", "r²SCAN+rVV10 search for saddles and their ends in our DFT code, with the learned potential PET-MAD choosing the steps (74 atoms): 1,675 s on 16 vCPUs (Intel Xeon 6975P-C).", "rev-vdW-DF2 single point of a molecule in our DFT code, with a search for lower electronic states (10 atoms): 38 s on 8 vCPUs (AMD EPYC 9755).", "RPBE single point of a molecule in our DFT code, with a search for lower electronic states (10 atoms): 17 s on 8 vCPUs (AMD EPYC 9755).", "rev-vdW-DF2 single point in our DFT code, with a search for lower electronic states (74 atoms): 267 s on 16 vCPUs (AMD EPYC).", "RPBE single point in our DFT code, with a search for lower electronic states (74 atoms): 313 s on 16 vCPUs (AMD EPYC).", "rev-vdW-DF2 single points on 3 structures in our DFT code, with a search for lower electronic states (74 atoms): 662 s on 16 vCPUs (AMD EPYC).", "RPBE single points on 3 structures in our DFT code, with a search for lower electronic states (74 atoms): 1,261 s on 16 vCPUs (AMD EPYC 9755).", "r²SCAN+rVV10 force constants by finite differences in our DFT code, 4 runs (64 to 74 atoms): 824 to 3,714 s each on 16 vCPUs (AMD EPYC, Intel Xeon).", "r²SCAN+rVV10 force constants by finite differences in our DFT code (10 atoms): 438 s on 8 vCPUs (AMD EPYC 9755)."]}